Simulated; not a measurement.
{"property": "hyperfine couplings of a paramagnetic defect, as ESR and ENDOR would see them", "host": "monoclinic HfO₂", "formula": "HfO2", "defect": "Y on a site of Hf", "symbol": "Y_Hf", "charge": 1, "spin_S": "1", "method": "Every coupling is calculated by DFT, and not measured, in the plane-wave PAW program VASP 6.6.1 (a patched build), with the tensors as in Szász, Hornos, Marsman and Gali (Phys. Rev. B 88, 075202). Each is under its method's name: the screened hybrid HSE06; DD-PBE0, an unscreened hybrid with a share of 1/ε∞ = 0.22 of exact exchange (with ε∞ from r²SCAN in our DFT code); the meta-GGA r²SCAN; or the GGA PBEsol. With less exact exchange a trapped carrier tends to spread further. The cell has 144 sites, on r²SCAN's lattice from our DFT code, with the Γ point alone, a cutoff of 400 eV and the PAW files Hf_sv, O and Y_sv. The starting structure and the spin came from an earlier search over sites, shapes and spins, in r²SCAN and HSE06 in our DFT code. HSE06 relaxed it at that spin, aiming at forces under 0.05 eV/Å. Each method was then made self-consistent at that one structure and spin, from HSE06's orbitals. The contact term includes VASP's perturbative term for the core's polarisation at O, which VASP finds with a GGA's potential in every method. It leaves out the frozen core's polarisation at Hf and Y. No quadrupole coupling is given for Hf, as the field gradient there depends too much on the PAW file or on spin–orbit coupling. No zero-field splitting is given, since this method can't give one for spins on heavier atoms or on separate anions. The calculation is scalar-relativistic, with no spin–orbit coupling, and so has no g shift and no orbital term. It has no vibrations either. Nuclear spins, moments and abundances are from EasySpin's table, after Stone (IAEA INDC(NDS)-0658 and 0650).", "lab_check": "For nuclei other than transition-metal guests' own, the method passed its check against 73 measured couplings of 45 centres: HSE06's median error in a coupling's size was 7%, with 65 within 30%. DD-PBE0's was 7%, r²SCAN's 10% and PBEsol's 19%. HSE06's median error in 16 measured quadrupole couplings' sizes was 8%, and 58 of 71 centres had the point group of their source's model. Signs weren't checked, and many of the measured values were read from abstracts or from others' tables. Another 8 measured centres have no finished calculation.", "known_error": "In tests in HSE06 on a few centres, the largest coupling of the atom with the most spin changed by up to 7% in a cell twice as large (5 centres, in SiC, AlN, Si₃N₄ and HfO₂), by up to 3% with a higher cutoff and finer grids (9 centres), and by under 1% when relaxed further (10). In the first two of those tests, weaker couplings changed by up to 11% and 6%. All of those were at the Γ point. For five more centres in smaller cells of InGaZnO₄, In₂O₃ and ZnO, three of them at a mean-value point, the higher cutoff and finer grids changed none by over 4%. In narrower gaps the spin reaches further, and the errors are larger: for Se⁺ in Si, in PBEsol, 512 sites on a mesh changed the nearest Si's coupling by about 20%, and a weaker one by over a factor of two. Each PAW file was tested on a few small radicals or free ions, against all-electron X2C in PySCF in the same functional, with the coupling's operator by our own code. Each isotope below has VASP's error in a for the worst test with s-like spin, and for the worst with pure p or d spin, whose a comes from polarisation alone, where there was such a test. Those errors are percentages of the all-electron HSE06 value, and a positive one lies on the side away from zero. With p or d spin, much of r²SCAN's and PBEsol's difference from HSE06 in a is this error in the core's treatment, so b and the atoms' spins compare the functionals more fairly. The field gradients weren't tested in that way. Quadrupole couplings of B, Zn, Ga, Ge and In may be somewhat off. Searching 61 defects again, with three times the random moves, found a lower state at 7 of their 183 stable charges (4%).", "definitions": "Couplings are for H = S·A·I, with the state's whole spin S, and include the sign of the isotope's magnetic moment. The isotropic part a is the contact term. The axial part b is half of the dipolar principal value of largest size, so an axial tensor has a + 2b along its axis and a − b across it. At g = 2, 28.0 MHz splits a line by 1 mT. Vzz is the electric field gradient's principal value of largest size, and η is |Vxx − Vyy|/|Vzz|. In the methods other than HSE06, b and Vzz are from the principal values whose axes lie nearest to HSE06's. An atom's spin is the net spin, in electrons, of all the space that is nearer to it than to any other atom, so a vacancy's is shared among its neighbours. The parts by angular momentum are those within its PAW sphere, which misses much of a diffuse orbital and can take in some of a neighbour's. Places are in Å from the defect's middle. They and the axes are in the Cartesian frame of the primitive cell below. A small v is a vacancy.", "notes": ["The search met a lower state, at this charge or another, in which the host had rearranged further or another defect had formed. That state wasn't taken as a start."], "structure_in_HSE06": {"in_words": "One Y lies on a 7-fold site of Hf, with 7 O at 2.17 to 2.36 Å.", "atoms_as_element_x_y_z_spin": ["Y 0.00 0.00 0.00 0.00", "O -1.90 -0.98 -0.34 0.01", "O 0.71 -1.48 1.46 0.00", "O 1.13 -1.51 -1.26 0.01", "O -1.16 1.89 0.50 0.52", "O 1.57 1.26 -1.10 0.00", "O 1.11 1.17 1.65 0.00", "O -0.86 0.77 -2.06 0.81", "O -1.68 4.09 -0.25 0.46"]}, "spin_on_all_atoms_by_element": {"HSE06": {"Hf": -0.07, "O": 2.08, "Y": 0.0}, "DD-PBE0": {"Hf": -0.07, "O": 2.07, "Y": 0.0}, "r²SCAN": {"Hf": -0.08, "O": 2.08, "Y": 0.0}, "PBEsol": {"Hf": -0.07, "O": 2.07, "Y": 0.0}}, "isotopes": {"⁸⁹Y": {"I": "1/2", "γ/2π_MHz/T": -2.095, "natural_abundance_percent": 100.0, "tests_on_radicals": {"with pure d spin": "none", "with s-like spin": {"all_electron_a_in_HSE06_MHz": -782, "VASP's_error_percent": {"HSE06": 3, "r²SCAN": 4, "PBEsol": 3}}, "VASP's_error_in_b_in_HSE06_percent": 8}}, "¹⁷O": {"I": "5/2", "γ/2π_MHz/T": -5.774, "Q_barn": -0.0256, "natural_abundance_percent": 0.038, "tests_on_radicals": {"with s-like spin": {"all_electron_a_in_HSE06_MHz": -275, "VASP's_error_percent": {"HSE06": 3, "r²SCAN": 15, "PBEsol": 6}}, "with pure p spin": {"all_electron_a_in_HSE06_MHz": -58.8, "VASP's_error_percent": {"HSE06": 5, "r²SCAN": 69, "PBEsol": 19}}, "VASP's_error_in_b_in_HSE06_percent": 2}}, "¹⁷⁷Hf": {"I": "7/2", "γ/2π_MHz/T": 1.728, "Q_barn": 3.37, "natural_abundance_percent": 18.6, "tests_on_radicals": {"with pure d spin": "none", "with s-like spin": {"all_electron_a_in_HSE06_MHz": 511, "VASP's_error_percent": {"HSE06": 10, "r²SCAN": 10, "PBEsol": 12}}, "VASP's_error_in_b_in_HSE06_percent": -7}}}, "about_the_shells": "No symmetry was imposed on the runs. The approximate point group has those of the crystal's operations that keep the nearby atoms within 0.07 Å (0.2 Å in a flexible network, if its bonds match), and the main spins and their couplings within 15%, in HSE06 or on a mesh if one was run. Spins and tensors are averaged over it, since the supercell and its k-point often have less symmetry than the defect. Where they split like nuclei by more than that, the group found is too low. A shell is the nuclei of one element that lie about as far from the defect's middle and whose principal values match within about 5% of the largest, by symmetry or by chance. Its values are their mean, and its place, neighbours and axis are those of one of them. Only the defect's own atoms, those with the most spin and the most strongly coupled are given, and none that lies nearly as close to the defect's image in the next cell. The values are for one frozen structure, whose spin can be gathered on fewer atoms than ESR finds. A real centre that hops or tunnels between like distortions shows their average, and one on another of the host's sites may differ.", "approximate_point_group": "C1", "shells": [{"nucleus": "⁸⁹Y", "count": 1, "role": "the defect's own", "place_Å": "0.00 0.00 0.00", "from_the_nearest_atom_with_the_most_spin_Å": 2.36, "neighbours": "7 O at 2.17 to 2.36 Å", "spin_on_each_atom": {"HSE06": -0.002, "DD-PBE0": -0.002, "r²SCAN": -0.003, "PBEsol": 0.0}, "spin_in_its_sphere_in_HSE06": {"p": 0.001, "d": -0.005, "f": 0.002}, "isotropic_a_MHz": {"HSE06": -0.56, "DD-PBE0": -0.65, "r²SCAN": -0.63, "PBEsol": -0.48}, "axial_b_MHz": {"HSE06": -0.84, "DD-PBE0": -0.84, "r²SCAN": -0.86, "PBEsol": -0.82}, "principal_values_in_HSE06_MHz": [-2.24, 0.4, 0.18], "axis_of_b_in_HSE06": "-0.62 0.68 0.40"}, {"nucleus": "¹⁷O", "count": 1, "role": "the one with the most spin in HSE06", "place_Å": "-0.86 0.77 -2.06", "neighbours": "2 Hf at 2.14 to 2.17 Å and 1 Y at 2.36 Å", "spin_on_each_atom": {"HSE06": 0.814, "DD-PBE0": 0.794, "r²SCAN": 0.683, "PBEsol": 0.512}, "spin_in_its_sphere_in_HSE06": {"s": 0.011, "p": 0.649}, "isotropic_a_MHz": {"HSE06": -22.0, "DD-PBE0": -20.7, "r²SCAN": -40.4, "PBEsol": -9.59}, "core's_part_of_a_in_HSE06_MHz": 51.1, "axial_b_MHz": {"HSE06": -60.4, "DD-PBE0": -59.1, "r²SCAN": -51.5, "PBEsol": -37.6}, "principal_values_in_HSE06_MHz": [-143, 38.5, 38.3], "axis_of_b_in_HSE06": "-0.47 0.72 0.50", "quadrupole_coupling_eQVzz/h_MHz": {"HSE06": -14.5, "DD-PBE0": -14.2, "r²SCAN": -12.1, "PBEsol": -8.46}, "η_in_HSE06": 0.29}, {"nucleus": "¹⁷O", "count": 1, "place_Å": "-1.16 1.89 0.50", "from_the_nearest_atom_with_the_most_spin_Å": 2.81, "neighbours": "2 Hf at 2.04 to 2.25 Å and 1 Y at 2.27 Å", "spin_on_each_atom": {"HSE06": 0.52, "DD-PBE0": 0.515, "r²SCAN": 0.485, "PBEsol": 0.44}, "spin_in_its_sphere_in_HSE06": {"s": 0.011, "p": 0.437}, "isotropic_a_MHz": {"HSE06": -31.3, "DD-PBE0": -29.4, "r²SCAN": -39.6, "PBEsol": -17.4}, "core's_part_of_a_in_HSE06_MHz": 34.9, "axial_b_MHz": {"HSE06": -37.3, "DD-PBE0": -36.6, "r²SCAN": -32.7, "PBEsol": -26.8}, "principal_values_in_HSE06_MHz": [-106, 9.79, 2.14], "axis_of_b_in_HSE06": "0.17 0.90 -0.40", "quadrupole_coupling_eQVzz/h_MHz": {"HSE06": -8.35, "DD-PBE0": -8.19, "r²SCAN": -7.09, "PBEsol": -5.66}, "η_in_HSE06": 0.09}, {"nucleus": "¹⁷O", "count": 1, "place_Å": "-1.68 4.09 -0.25", "from_the_nearest_atom_with_the_most_spin_Å": 3.87, "neighbours": "3 Hf at 2.09 to 2.25 Å and 1 O at 2.38 Å", "spin_on_each_atom": {"HSE06": 0.458, "DD-PBE0": 0.456, "r²SCAN": 0.428, "PBEsol": 0.377}, "spin_in_its_sphere_in_HSE06": {"s": 0.009, "p": 0.389}, "isotropic_a_MHz": {"HSE06": -24.8, "DD-PBE0": -23.1, "r²SCAN": -33.1, "PBEsol": -12.8}, "core's_part_of_a_in_HSE06_MHz": 31.2, "axial_b_MHz": {"HSE06": -36.4, "DD-PBE0": -36.1, "r²SCAN": -33.8, "PBEsol": -28.5}, "principal_values_in_HSE06_MHz": [-97.6, 11.9, 11.4], "axis_of_b_in_HSE06": "-0.48 0.88 0.02", "quadrupole_coupling_eQVzz/h_MHz": {"HSE06": -7.75, "DD-PBE0": -7.69, "r²SCAN": -6.98, "PBEsol": -5.76}, "η_in_HSE06": 0.23}, {"nucleus": "¹⁷O", "count": 1, "place_Å": "-1.27 -1.76 -2.92", "from_the_nearest_atom_with_the_most_spin_Å": 2.7, "neighbours": "3 Hf at 2.04 to 2.16 Å", "spin_on_each_atom": {"HSE06": 0.073, "DD-PBE0": 0.079, "r²SCAN": 0.098, "PBEsol": 0.107}, "spin_in_its_sphere_in_HSE06": {"s": 0.002, "p": 0.066}, "isotropic_a_MHz": {"HSE06": -6.44, "DD-PBE0": -6.22, "r²SCAN": -8.73, "PBEsol": -4.16}, "core's_part_of_a_in_HSE06_MHz": 5.37, "axial_b_MHz": {"HSE06": -6.31, "DD-PBE0": -6.72, "r²SCAN": -7.96, "PBEsol": -8.09}, "principal_values_in_HSE06_MHz": [-19.1, -0.29, 0.04], "axis_of_b_in_HSE06": "0.42 0.91 0.01", "quadrupole_coupling_eQVzz/h_MHz": {"HSE06": -1.38, "DD-PBE0": -1.44, "r²SCAN": -1.58, "PBEsol": -1.52}, "η_in_HSE06": 0.62}, {"nucleus": "¹⁷O", "count": 1, "place_Å": "-1.30 3.27 -2.87", "from_the_nearest_atom_with_the_most_spin_Å": 2.67, "neighbours": "3 Hf at 2.05 to 2.16 Å", "spin_on_each_atom": {"HSE06": 0.056, "DD-PBE0": 0.06, "r²SCAN": 0.075, "PBEsol": 0.083}, "spin_in_its_sphere_in_HSE06": {"s": 0.002, "p": 0.051}, "isotropic_a_MHz": {"HSE06": -4.54, "DD-PBE0": -4.47, "r²SCAN": -6.22, "PBEsol": -3.02}, "core's_part_of_a_in_HSE06_MHz": 4.17, "axial_b_MHz": {"HSE06": -4.46, "DD-PBE0": -4.8, "r²SCAN": -5.62, "PBEsol": -5.72}, "principal_values_in_HSE06_MHz": [-13.5, -0.74, 0.59], "axis_of_b_in_HSE06": "0.19 0.82 -0.54", "quadrupole_coupling_eQVzz/h_MHz": {"HSE06": 0.9, "DD-PBE0": 0.92, "r²SCAN": 0.99, "PBEsol": 0.96}, "η_in_HSE06": 0.63}, {"nucleus": "¹⁷⁷Hf", "count": 1, "place_Å": "-3.05 2.67 0.43", "from_the_nearest_atom_with_the_most_spin_Å": 3.82, "neighbours": "7 O at 2.04 to 2.18 Å", "spin_on_each_atom": {"HSE06": -0.026, "DD-PBE0": -0.025, "r²SCAN": -0.022, "PBEsol": -0.015}, "spin_in_its_sphere_in_HSE06": {"s": -0.001, "p": -0.001, "d": -0.027}, "isotropic_a_MHz": {"HSE06": -12.4, "DD-PBE0": -12.0, "r²SCAN": -11.8, "PBEsol": -9.51}, "axial_b_MHz": {"HSE06": 0.41, "DD-PBE0": 0.39, "r²SCAN": 0.31, "PBEsol": 0.18}, "principal_values_in_HSE06_MHz": [-12.8, -12.8, -11.6], "axis_of_b_in_HSE06": "0.47 0.26 0.84"}, {"nucleus": "¹⁷⁷Hf", "count": 1, "place_Å": "-2.64 -0.42 -2.21", "from_the_nearest_atom_with_the_most_spin_Å": 2.14, "neighbours": "7 O at 2.04 to 2.22 Å", "spin_on_each_atom": {"HSE06": -0.014, "DD-PBE0": -0.014, "r²SCAN": -0.015, "PBEsol": -0.01}, "spin_in_its_sphere_in_HSE06": {"s": -0.001, "p": -0.001, "d": -0.014}, "isotropic_a_MHz": {"HSE06": -9.19, "DD-PBE0": -8.95, "r²SCAN": -8.99, "PBEsol": -6.96}, "axial_b_MHz": {"HSE06": -0.4, "DD-PBE0": -0.38, "r²SCAN": -0.34, "PBEsol": -0.23}, "principal_values_in_HSE06_MHz": [-9.99, -9.06, -8.53], "axis_of_b_in_HSE06": "0.83 0.54 -0.12"}], "agreement_between_methods": {"about": "Each is against HSE06. The overlap is 1 − Σ|s − s′|/Σ(|s| + |s′|) over all atoms, and is 1 where their spins are the same. The counts and the mean are over the shells above that have a principal value of 5 MHz or more in HSE06, and the mean is of the changes' sizes, in the principal value whose axis lies nearest to that of HSE06's largest. DD-PBE0 has nearly HSE06's share of exact exchange in this host, so their agreement is little test.", "DD-PBE0": {"overlap_of_the_atoms'_spins": 0.99, "shells_with_the_same_sign_of_a": "7 of 7", "same_strongest_shell": true, "mean_change_in_the_largest_principal_value_percent": 3}, "r²SCAN": {"overlap_of_the_atoms'_spins": 0.9, "shells_with_the_same_sign_of_a": "7 of 7", "same_strongest_shell": true, "mean_change_in_the_largest_principal_value_percent": 10}, "PBEsol": {"overlap_of_the_atoms'_spins": 0.78, "shells_with_the_same_sign_of_a": "7 of 7", "same_strongest_shell": true, "mean_change_in_the_largest_principal_value_percent": 24}}, "host_crystal": {"space_group": "P2_1/c", "primitive_cell_Å": ["5.1136 0.0000 -0.0068", "0.0000 5.1816 0.0000", "-0.8647 0.0000 5.2237"], "supercell_matrix": [[-1, 2, -1], [1, 2, 1], [2, -1, -1]], "nearest_image_Å": 12.4}, "run_times": ["a rough start in PBEsol or PBEsol+U, an HSE06 relaxation, and the couplings in HSE06 and then in the three other methods, in VASP (144 atoms): 6,404 s on 16 vCPUs (AMD EPYC)."]}